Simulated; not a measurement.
{"formula": "YAlO3", "space_group": "R-3c", "property": "orbital make-up of the electronic states", "method": {"name": "r²SCAN, with Löwdin's projections of the states", "program": "our DFT code", "known_error": "In our tests on 61 crystals, our DFT code and VASP agreed within 0.05 eV on a centre and 1 point on a share nine times in ten, but another choice of orbitals often changes a share by 10 to 60% of itself, and typically moves a centre by 0.1 eV, or by 0.3 for an early metal's d and 0.7 for a metal's p."}, "notes": ["Our DFT code projects the states on free atoms' orbitals, made orthogonal by Löwdin's method, and our own script averages over energy, so counts and shares are approximate.", "A shell's centre is the mean energy of the middle 80% of its filled states, over all its element's atoms, and its marks are the means around their 10% and 90% points. Its count includes its share of the bonds, so a formally empty shell has one too.", "What a shell has below the lowest energy that is counted, as in the 2s bands of N, O and F, is left out, so its count can be short.", "Energies are from the valence-band top, and states are counted down to −12 eV. A shell may have gaps between its marks, so its centre is a mean and needn't be a level. Weight in a distant band can pull a mark far out, and the centre too.", "The shares of the highest filled and the lowest empty state are means over any states that are degenerate with them. Those within 0.3 eV can differ, since a flatter band nearby can outweigh that state.", "The rest of the states lies in shells that aren't named, such as most elements' outer s, or in no orbital, as between the atoms. Most metals' empty p shells aren't projected on, so their neighbours' counts and shares take in part of that weight.", "The d shell of Y is wide enough to take in part of the neighbours' states, so its weight in the filled states can be too high.", "The remaining notes are on the crystal's structure and ground state.", "The gap in r²SCAN is typically 20 to 30% too narrow, by our tests."], "caution": "The crystal's structure or ground state is in some doubt; see the notes after the results.", "values": {"filled_shells": {"Y 4d": {"electrons_per_atom": 1.2, "centre_eV": -2.71, "lower_mark_eV": -4.9, "upper_mark_eV": -0.8}, "Al 3p": {"electrons_per_atom": 0.7, "centre_eV": -3.98, "lower_mark_eV": -5.5, "upper_mark_eV": -2.1}, "O 2p": {"electrons_per_atom": 5.1, "centre_eV": -2.3, "lower_mark_eV": -4.9, "upper_mark_eV": -0.6}}, "shares_within_0.3_eV_of_the_valence_band_top_percent": {"O 2p": 95, "Y 4d": 3, "the rest": 2}, "shares_within_0.3_eV_of_the_conduction_band_bottom_percent": {"Y 4d": 84, "O 2p": 7, "Al 3p": 1, "the rest": 8}, "shares_of_the_highest_filled_state_percent": {"O 2p": 99, "the rest": 1}, "shares_of_the_lowest_empty_state_percent": {"Y 4d": 83, "O 2p": 7, "Al 3p": 1, "the rest": 9}}, "structure": {"cell": {"a": 5.261, "c": 12.638}, "sites": [["Y", "6a", 0, 0, 0.25], ["Al", "6b", 0, 0, 0], ["O", "18e", 0.4264, 0, 0.25]], "relaxed_in": "r²SCAN", "starting_structure": "a calculated one from the Open Quantum Materials Database"}, "ground_state": {"method": "r²SCAN", "program": "our DFT code", "energy_above_hull_meV_per_atom": 26, "magnetic_order": "none"}, "notes_on_the_results": {"notes": ["The remaining notes are on the crystal's structure and ground state.", "The crystal lies 26 meV per atom above another structure of this formula, one from the Materials Project in space group Pnma."]}, "run_times": {"this_property": ["Our DFT code, r²SCAN single point with density of states (10 atoms, 6×6×6 k-mesh, 13×13×13 k-mesh for the density of states): 7 s on 16 vCPUs (AMD EPYC)."]}}